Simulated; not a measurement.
{"defect": "a vacancy of N", "place": "0.2 Å into the Si from interface 1, Si(001) under Si₂N₂O", "stack": "Si₂N₂O on Si(001)", "series": ["the N vacancy in a stack of Si₂N₂O on Si(001), by its depth at interface 1, Si(001) under Si₂N₂O"], "model": "The clean cell has 244 atoms and is 11.5 × 11.5 Å in the plane. It repeats 18 Å of Si and 10 Å of amorphous Si₂N₂O, with no vacuum. In the plane the Si has r²SCAN's lattice constant (a = 5.444 Å). The film is one small, fully bonded network of about 2.9 g/cm³, which stands in for the glass. The channel's atoms with one, two and three bonds to O or N number 2, 6 and 1 at interface 1, and 2, 6 and 1 at interface 2. The cell is one of 48 networks that were annealed by switching bonds under a model of springs, with eight H atoms on chosen sorts of site. The learned potential PET-MAD relaxed the lowest, and r²SCAN chose among eight for a low energy, a clean gap, a small field in the channel and a usual density. The first choice broke bonds as it aged, and this is a later one. The cell was aged until 47 anneals and pushes with PET-MAD proposed nothing that r²SCAN put 0.01 eV lower. r²SCAN then relaxed its atoms and its period. A real interface has many local structures, and this is only one.", "method": "Plane-wave PAW DFT in our DFT code, with waves that fade out about a cutoff of 510 eV and end at 561, the one k-point (¼, ¼, ¼) and 0.01 eV of Gaussian smearing. The meta-GGA r²SCAN and the screened hybrid HSE06 each relaxed all the atoms, at a fixed lattice. The learned potential PET-MAD, which knows no charge, relaxed 72 starts near this site and proposed 28 forms. Rough neutral single points, and then the relaxed states' orbitals, suggested which charges could be stable with the Fermi level between about -1.5 and 2.7 eV on HSE06's scale below. No charge past ±4 was tried, nor past ±2 in a cell that differs from the clean one only by an O atom or an added H. r²SCAN relaxed the likeliest forms, and some that were built by rule, with the charge +3, +1, 0 or −1. In each charge that it held, it also relaxed any new form among the lowest two that another learned potential found from those forms and 32 or more distortions. That search had two rounds, whose starts and forms are counted together, repeats included. The second had more and other distortions, and handed up to twice as many forms to r²SCAN. HSE06 relaxed the lowest of them and further starts, with the charge +1, 0 or −1. Each charge's lowest state was then solved again, in every functional, with a free spin and a search for lower electronic states. A charge counts only if it stays at the defect. Its periodic images are removed by this study's own solution of Komsa and Pasquarello's model, with a Gaussian charge and a fitted dipole between layers of calculated permittivity, lined up at the far atoms. As a check, HSE06 relaxed each state again in a cell of twice the area, without that search. A layer's band edges are calculated apart, in the same functional on a k-mesh, and lined up by the potential at its inner atoms. They are the bulk material's, and lack a thin layer's confinement, though a monolayer's are those of the lone sheet. A crystal's have r²SCAN's shift from spin–orbit coupling, which nothing else has, and a glass's lie in the tails of its bands. No energy has vibrations or temperature.", "known_errors": "Against 10 measured levels of dangling bonds at Si and SiC under SiO₂, HSE06 was 0.58 eV off on average (28% of the gap). That failed our check, as it did no better between like cases than predicting no change. On Si its +1/0 levels were on average 0.31 eV too low (28%), and its 0/−1 levels 0.13 eV too high (12%). On SiC those of a C adatom over a second-layer C, which may not be the measured centre, were 2.01 eV too high (62%). Against 46 measured levels of main-group defects in bulk crystals, placed in the middle of such stacks' channels, HSE06 gave a value for 43, and was 0.13 eV off on average (7% of the gap). That missed our marks, but beat predicting no change between like cases. Against 24 measured levels of transition metals placed likewise, HSE06 was 0.18 eV off on average (13% of the gap). That passed our check. Against 9 measured levels in insulators, which are less surely assigned, HSE06 gave a value for 7, and was 0.54 eV off on average (8% of the insulator's calculated gap), mostly too low. That missed our marks, but beat predicting no change between like cases. Against 36 measured valence offsets at insulators, HSE06 was 0.73 eV off on average (36% of their size), mostly too low. That missed our marks, but beat predicting no change between like cases. HSE06's isotropic hyperfine couplings were a median of 22% from 9 measured ones. That missed our marks, but beat predicting no change between like cases. A 4×4 k-mesh moved r²SCAN's formation energies of seven defects by up to 0.03 eV (about 1%) in a stack on Si that is 12 Å wide, and a Si vacancy's by 0.18 eV (about 5%) in one of 11 Å. The search for forms had one round unless the method says two, and it can miss a lower one, above all in a glass. After one round, a harder search put some charge over 0.1 eV lower in r²SCAN in 18 of 70 random defects, by 0.55 eV on average (19% of those formation energies) and up to 1.3. After two, a third round did so in 8 of 50 others, by 0.47 eV on average (23% of those formation energies) and up to 1.0. A state with fewer than two unpaired electrons had our DFT code's light search for lower electronic states, and its standard one lowered none of 180 such states. In 139 defects, VASP's r²SCAN levels on the same structures differed by 0.02 eV on average (0.8% of the first layer's HSE06 gap).", "notes": ["In HSE06's charge +1 a neighbouring O has moved into the vacant site and left its own, which makes another defect. So a level between such a charge and another joins two different defects."], "conventions": "Edges, levels and orbitals count from each functional's own valence edge of Si, where that layer comes nearest to the defect. A formation energy has the Fermi level there, and exchanges atoms with N₂ molecules. Atoms keep their numbers in the clean stack. The near atoms' places count from the defect's centre, with z across the layers. Each is at its periodic image nearest that, so a bond may cross the cell's edge. An IAO charge is an atom's charge in our DFT code's intrinsic atomic orbitals. A distortion includes any shift of whole layers against each other, which so small a cell can exaggerate.", "the_site_in_the_clean_stack_in_HSE06": {"atoms": [{"atom": "N134", "bonds_angstrom": ["Si 1.722", "Si 1.809", "Si 1.816"], "bond_angles_degrees": [112.6, 119.3, 126.7], "iao_charge": -1.06}], "distances_between_its_neighbours_angstrom": [2.94, 3.05, 3.24]}, "band_edges_eV": {"HSE06": {"Si": {"valence": 0.0, "conduction": 1.13}, "amorphous Si₂N₂O": {"valence": -1.5, "conduction": 3.51}}, "HISS": {"Si": {"valence": 0.0, "conduction": 1.41}, "amorphous Si₂N₂O": {"valence": -1.8, "conduction": 4.08}}, "TASK": {"Si": {"valence": 0.0, "conduction": 1.0}, "amorphous Si₂N₂O": {"valence": -1.39, "conduction": 3.9}}, "r²SCAN": {"Si": {"valence": 0.0, "conduction": 0.76}, "amorphous Si₂N₂O": {"valence": -1.14, "conduction": 2.93}}, "G₀W₀ from HSE06, in the bulk crystal, on HSE06's scale, with no like correction to the defect's levels": {"known_error": "G₀W₀'s edges aren't shown to be better than the hybrids'. It has no vertex terms or vibrations, its gap of Si is 1.41 eV, or 26% over the 1.12 measured at room temperature, and a start from r²SCAN made seven crystals' gaps 6 to 15% narrower.", "Si": {"valence": -0.55, "conduction": 0.86}}}, "lowest held charges as the Fermi level rises through the gap of Si": {"HSE06": ["+1", "0", "−1"], "HISS": ["+1", "0", "−1"], "TASK": ["+1", "0", "−1"], "r²SCAN": ["+1", "0", "−1"]}, "charge_transition_levels": [{"charges": "+1/0", "eV": {"HSE06": 0.65, "HISS": 0.81, "TASK": 0.36, "r²SCAN": 0.34}, "against Si": {"in the gap": ["HSE06", "HISS", "TASK", "r²SCAN"]}, "in_HSE06": {"both_charges_can_be_the_lowest": true, "mass_weighted_distortion_angstrom_root_u": 10.7, "note": "The two charges differ in their bonds, so the distortion and any relaxation energy include that rebonding, which may have a barrier.", "from the edges of Si, eV": {"over_valence": 0.65, "under_conduction": 0.47}, "from the edges of amorphous Si₂N₂O, eV": {"over_valence": 2.16, "under_conduction": 2.85}, "at the fixed atoms of charge 0": {"vertical_level_eV": -0.12, "relaxation_energy_eV": 0.78}, "eV in a cell of twice the area": 0.56}}, {"charges": "0/−1", "eV": {"HSE06": 0.76, "HISS": 1.08, "TASK": 0.51, "r²SCAN": 0.53}, "against Si": {"in the gap": ["HSE06", "HISS", "TASK", "r²SCAN"]}, "in_HSE06": {"both_charges_can_be_the_lowest": true, "mass_weighted_distortion_angstrom_root_u": 3.5, "note": "The two charges differ in their bonds, so the distortion and any relaxation energy include that rebonding, which may have a barrier.", "from the edges of Si, eV": {"over_valence": 0.76, "under_conduction": 0.37}, "from the edges of amorphous Si₂N₂O, eV": {"over_valence": 2.26, "under_conduction": 2.75}, "at the fixed atoms of charge 0": {"vertical_level_eV": 1.24, "relaxation_energy_eV": 0.48}, "at the fixed atoms of charge −1": {"vertical_level_eV": 0.28, "relaxation_energy_eV": 0.48}, "eV in a cell of twice the area": 0.7}}], "U = E(q+1) + E(q−1) − 2E(q), in eV, by q": {"0": {"HSE06": 0.1, "HISS": 0.26, "TASK": 0.15, "r²SCAN": 0.19}}, "charge_states": [{"charge": "+1", "formation_energy_eV": {"HSE06": 3.17, "HISS": 3.35, "r²SCAN": 3.59}, "in_HSE06": {"net_spin_moment_mu_B": 0, "atoms": [{"atom": "Si215", "bonds_angstrom": {"N141": 1.727, "N158": 1.741, "O235": 1.756, "Si180": 2.355}, "bond_angles_degrees": [84.7, 104.5, 105.2, 110.8, 119.8, 124.0], "iao_charge": 1.13, "iao_charge_in_the_clean_stack": 1.55}, {"atom": "Si112", "bonds_angstrom": {"N128": 1.709, "O235": 1.918, "Si103": 2.367, "Si104": 2.42}, "bond_angles_degrees": [101.4, 108.9, 109.6, 110.0, 111.1, 115.4], "iao_charge": 0.82, "iao_charge_in_the_clean_stack": 0.84}, {"atom": "Si110", "bonds_angstrom": {"N157": 1.789, "O235": 1.968, "Si101": 2.343, "Si102": 2.362}, "bond_angles_degrees": [100.9, 106.8, 109.5, 111.0, 111.8, 116.2], "iao_charge": 0.83, "iao_charge_in_the_clean_stack": 0.83}, {"atom": "Si180", "bonds_angstrom": {"O223": 1.637, "N131": 1.692, "N138": 1.754, "Si215": 2.355}, "bond_angles_degrees": [92.9, 95.8, 104.8, 109.6, 115.1, 138.4], "iao_charge": 1.26, "iao_charge_in_the_clean_stack": 1.65}, {"atom": "O235", "bonds_angstrom": {"Si215": 1.756, "Si112": 1.918, "Si110": 1.968}, "bond_angles_degrees": [116.7, 119.2, 123.8], "iao_charge": -0.8, "iao_charge_in_the_clean_stack": -0.92}], "distances_across_the_defect_angstrom": {"Si215–Si112": 3.13, "Si215–Si110": 3.21, "Si112–Si110": 3.43}, "new_bonds_angstrom": {"Si110–O235": 1.97, "Si112–O235": 1.92, "Si180–Si215": 2.36}, "broken_bonds_angstrom": {"Si180–O235": 3.57}, "largest_move_of_a_host_atom_angstrom": {"within 5 Å": 2.57, "beyond": 0.27}, "included_correction_for_periodic_images_eV": 0.09, "near_atoms_angstrom": {"O235": [-0.19, -0.01, 0.08], "Si215": [-0.45, -0.06, 1.82], "Si112": [-0.14, 1.73, -0.73], "Si110": [-0.11, -1.69, -0.93], "N158": [0.26, -1.57, 2.32], "N128": [-0.02, 2.74, 0.64], "N141": [0.48, 1.16, 2.62], "N157": [-0.23, -3.2, 0.03], "Si199": [1.37, 2.41, 1.76], "Si102": [1.86, -1.63, -2.22], "Si101": [-1.98, -1.45, -2.33], "Si104": [1.88, 1.96, -2.04], "Si216": [-0.77, -2.93, 1.7], "Si103": [-2.07, 2.05, -2.07], "N138": [-2.38, -2.35, 1.62], "Si180": [-2.45, -0.96, 2.67], "N159": [2.92, 1.73, 1.66], "O223": [-1.89, -1.21, 4.19], "N131": [-4.06, -0.48, 2.88]}}, "change of HSE06's formation energy in a cell of twice the area, eV": 0.01, "higher_forms_without_the_electronic_search": {"r²SCAN": [{"eV_higher": 0.36, "net_spin_moment_mu_B": 0}, {"eV_higher": 0.43, "net_spin_moment_mu_B": 0}, {"eV_higher": 0.8, "net_spin_moment_mu_B": 0, "new_bonds_angstrom": {"Si110–N158": 1.8, "Si112–Si215": 2.43}, "broken_bonds_angstrom": {"N158–Si195": 3.63}}]}}, {"charge": "0", "formation_energy_eV": {"HSE06": 3.83, "HISS": 4.17, "r²SCAN": 3.93}, "in_HSE06": {"net_spin_moment_mu_B": 1, "atoms": [{"atom": "Si215", "bonds_angstrom": {"O235": 1.635, "N141": 1.753, "N158": 1.79, "Si112": 2.55}, "bond_angles_degrees": [95.1, 101.2, 101.4, 101.9, 107.0, 146.1], "iao_charge": 1.18, "iao_charge_in_the_clean_stack": 1.55}, {"atom": "Si112", "bonds_angstrom": {"N128": 1.722, "Si103": 2.416, "Si104": 2.462, "Si215": 2.55}, "bond_angles_degrees": [84.0, 103.9, 104.9, 113.2, 121.8, 125.6], "iao_charge": 0.41, "iao_charge_in_the_clean_stack": 0.84}, {"atom": "Si110", "bonds_angstrom": {"N157": 1.768, "Si101": 2.336, "Si102": 2.347}, "bond_angles_degrees": [109.5, 112.2, 115.8], "iao_charge": 0.37, "iao_charge_in_the_clean_stack": 0.83}], "distances_across_the_defect_angstrom": {"Si215–Si112": 2.55, "Si215–Si110": 3.18, "Si112–Si110": 3.54}, "new_bonds_angstrom": {"Si112–Si215": 2.55}, "largest_move_of_a_host_atom_angstrom": {"within 5 Å": 0.3, "beyond": 0.1}, "hirshfeld_spins": {"Si110": 0.44, "Si215": 0.07}, "hyperfine_couplings_MHz": [{"atom": "Si110", "isotope": "Si-29", "isotropic": -320.1, "principal_values": [-445.7, -259.4, -255.1]}, {"atom": "Si112", "isotope": "Si-29", "isotropic": -118.0, "principal_values": [-131.2, -112.4, -110.3]}, {"atom": "Si101", "isotope": "Si-29", "isotropic": -10.0, "principal_values": [-18.8, -5.9, -5.1]}, {"atom": "Si215", "isotope": "Si-29", "isotropic": -4.7, "principal_values": [-11.1, -3.6, 0.6]}], "localised_orbitals": [{"eV": -0.09, "spin": "up", "filling": 1.0, "share_on_the_near_atoms": 0.62, "largest_shares": {"Si110": 0.3, "Si112": 0.06, "Si101": 0.05, "Si215": 0.05}}, {"eV": 1.26, "spin": "down", "filling": 0.0, "share_on_the_near_atoms": 0.53, "largest_shares": {"Si110": 0.27, "Si101": 0.05, "Si112": 0.04}}], "included_correction_for_periodic_images_eV": 0.0, "near_atoms_angstrom": {"Si215": [-0.22, 0.11, 1.53], "Si112": [-0.1, 1.64, -0.5], "Si110": [-0.1, -1.87, -0.96], "O235": [-1.81, 0.2, 1.9], "N158": [0.23, -1.48, 2.22], "N141": [0.62, 1.21, 2.6], "N128": [0.07, 2.89, 0.67], "Si104": [1.84, 1.91, -1.99], "N157": [-0.25, -3.34, 0.02], "Si102": [1.86, -1.7, -2.25], "Si199": [1.43, 2.5, 1.77], "Si101": [-1.96, -1.52, -2.32], "Si216": [-0.78, -2.9, 1.65], "Si103": [-2.0, 1.97, -1.97], "N138": [-2.42, -2.41, 1.62], "N159": [2.97, 1.8, 1.63], "Si180": [-2.57, -1.03, 2.67]}}, "change of HSE06's formation energy in a cell of twice the area, eV": -0.08, "higher_forms_without_the_electronic_search": {"HSE06": [{"eV_higher": 0.09, "net_spin_moment_mu_B": 1, "new_bonds_angstrom": {"Si112–O235": 1.68, "Si180–Si215": 2.35}, "broken_bonds_angstrom": {"Si180–O235": 3.5}}], "r²SCAN": [{"eV_higher": 0.13, "net_spin_moment_mu_B": 1, "new_bonds_angstrom": {"Si112–O235": 1.69, "Si180–Si215": 2.35}, "broken_bonds_angstrom": {"Si180–O235": 3.51}}]}}, {"charge": "−1", "formation_energy_eV": {"HSE06": 4.59, "HISS": 5.24, "r²SCAN": 4.46}, "in_HSE06": {"net_spin_moment_mu_B": 0, "atoms": [{"atom": "Si215", "bonds_angstrom": {"O235": 1.662, "N158": 1.829, "N141": 1.872, "Si110": 2.569, "Si112": 2.572}, "iao_charge": 1.09, "iao_charge_in_the_clean_stack": 1.55}, {"atom": "Si112", "bonds_angstrom": {"N128": 1.718, "Si103": 2.4, "Si104": 2.453, "Si215": 2.572}, "bond_angles_degrees": [89.9, 103.6, 105.4, 113.9, 120.6, 122.0], "iao_charge": 0.32, "iao_charge_in_the_clean_stack": 0.84}, {"atom": "Si110", "bonds_angstrom": {"N157": 1.789, "Si101": 2.38, "Si102": 2.398, "Si215": 2.569}, "bond_angles_degrees": [100.2, 104.9, 108.0, 110.6, 114.7, 118.1], "iao_charge": 0.26, "iao_charge_in_the_clean_stack": 0.83}], "distances_across_the_defect_angstrom": {"Si215–Si110": 2.57, "Si215–Si112": 2.57, "Si112–Si110": 3.44}, "new_bonds_angstrom": {"Si110–Si215": 2.57, "Si112–Si215": 2.57}, "largest_move_of_a_host_atom_angstrom": {"within 5 Å": 0.43, "beyond": 0.12}, "localised_orbitals": [{"eV": 0.36, "spin": "both", "filling": 1.0, "share_on_the_near_atoms": 0.75, "largest_shares": {"Si110": 0.2, "Si112": 0.16, "Si215": 0.1, "N128": 0.06}}], "included_correction_for_periodic_images_eV": 0.09, "near_atoms_angstrom": {"Si215": [-0.18, -0.11, 1.3], "Si112": [-0.11, 1.69, -0.53], "Si110": [-0.12, -1.74, -0.68], "O235": [-1.76, 0.09, 1.78], "N158": [0.25, -1.59, 2.28], "N141": [0.62, 1.08, 2.51], "N128": [0.05, 2.91, 0.68], "Si102": [1.77, -1.65, -2.16], "Si101": [-1.89, -1.47, -2.25], "Si199": [1.4, 2.44, 1.75], "Si104": [1.82, 1.97, -2.01], "N157": [-0.26, -3.36, 0.05], "Si103": [-1.99, 2.02, -1.99], "Si216": [-0.78, -2.96, 1.68], "Si180": [-2.54, -1.05, 2.64], "N159": [2.96, 1.78, 1.63], "N138": [-2.44, -2.49, 1.67]}}, "change of HSE06's formation energy in a cell of twice the area, eV": -0.14, "higher_forms_without_the_electronic_search": {"HSE06": [{"eV_higher": 0.16, "net_spin_moment_mu_B": 0, "new_bonds_angstrom": {"Si110–Si112": 2.39, "Si110–Si215": 2.41}, "broken_bonds_angstrom": {"Si110–N157": 3.14}}], "r²SCAN": [{"eV_higher": 0.13, "net_spin_moment_mu_B": 0, "new_bonds_angstrom": {"Si110–Si112": 2.4, "Si110–Si215": 2.41}, "broken_bonds_angstrom": {"Si110–N157": 3.14}}, {"eV_higher": 0.51, "net_spin_moment_mu_B": 0, "new_bonds_angstrom": {"Si112–O235": 1.68, "Si180–Si215": 2.35}, "broken_bonds_angstrom": {"Si180–O235": 3.51}}, {"eV_higher": 0.66, "net_spin_moment_mu_B": 0, "new_bonds_angstrom": {"Si112–Si215": 2.53}}, {"eV_higher": 1.94, "net_spin_moment_mu_B": 0, "new_bonds_angstrom": {"Si109–Si110": 2.53, "Si112–Si215": 2.6, "N157–Si215": 2.01}, "broken_bonds_angstrom": {"Si109–N157": 3.48}}]}}], "charges_tried_and_not_held": {"r²SCAN": {"+3": "a hole lay in the stack's own filled states, wholly or in part"}}, "agreement_of_the_functionals": {"formation_energies_of_one_sign": "3 of 3"}, "run_times": ["r²SCAN relaxation in our DFT code, 27 runs (243 to 244 atoms): 43 to 537 s each on 16 vCPUs (AMD EPYC, Intel Xeon).", "search of the defect's forms with the learned potential PET-MAD, 2 runs (243 atoms): 266 to 470 s each on 16 vCPUs (AMD EPYC, Intel Xeon).", "r²SCAN single point with a search for lower states in our DFT code, 4 runs (243 to 244 atoms): 87 to 156 s each on 16 vCPUs (AMD EPYC).", "r²SCAN rough single points on the proposed forms in our DFT code, 8 runs (243 atoms): 36 to 160 s each on 16 vCPUs (AMD EPYC, Intel Xeon).", "relaxations with a learned potential, and not DFT, 6 runs (243 atoms): 7 to 17 s each on one shared H100.", "HSE06 relaxation in our DFT code, 6 runs (243 to 244 atoms): 220 to 1,305 s each on 16 vCPUs (AMD EPYC, AMD EPYC 9755, Intel Xeon).", "HSE06 single point with a search for lower states in our DFT code, 7 runs (243 to 244 atoms): 364 to 1,166 s each on 32 vCPUs (AMD EPYC, Intel Xeon).", "HISS single point with a search for lower states in our DFT code, 4 runs (243 to 244 atoms): 365 to 1,758 s each on 32 vCPUs (AMD EPYC, Intel Xeon).", "TASK single point with a search for lower states in our DFT code, 4 runs (243 to 244 atoms): 93 to 460 s each on 16 vCPUs (AMD EPYC, Intel Xeon).", "HSE06 relaxation in our DFT code (488 atoms): 35 s on one H200.", "HSE06 relaxation in our DFT code, 2 runs (487 atoms): 612 to 843 s each on 32 vCPUs (AMD EPYC).", "HSE06 relaxation in our DFT code (487 atoms): 56 s on one H100."]}